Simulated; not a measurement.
{"formula": "TbBi2O4Br", "space_group": "P4/mmm", "property": "point defect", "of": {"defect": "Fe on Tb's site"}, "method": {"name": "HSE06 supercell at one k-point, with the atoms held where r²SCAN left them after a search in PBEsol, and corrected for its size", "program": "VASP 6.6.1, with our DFT code for the band gap and the permittivities, and pydefect 0.10.1 for the correction", "known_error": "Twelve levels of V to Ni in five semiconductors, none an oxide or halide, lay 0.2 eV too near the valence band on average and up to 0.75."}, "notes": ["Charges from +1 to −3 were calculated, in a supercell of 64 atoms whose images lie 11.0 Å apart. There, at one mean-value k-point, away from Γ, VASP relaxed 28 defect structures with PBEsol, and then, with r²SCAN, the best at each charge that the defect held. A relaxation stops, often at its first step in the second functional, once it is predicted to gain under 4 meV more in the first or 8 meV in the second, and that gain is counted. One that runs out of steps may have up to 50 meV left. The size correction (after Kumagai and Oba) uses a static permittivity of 16 to 28 by axis.", "Only the nearest neighbours are listed, so longer bonds may be left out.", "The remaining notes are on the crystal's structure and ground state.", "Tb is calculated as trivalent, with its 4f electrons held in the core, so their moment and levels are left out. Its PAW file is pslibrary's, regenerated with an added f projector that was set by agreement with VASP.", "Tb's filled 4f level can really lie above the anions' bands, and narrow the gap greatly.", "The gap in r²SCAN is typically 20 to 30% too narrow, by our tests.", "With spin–orbit coupling a gap in r²SCAN is usually too narrow, so it needn't be nearer the real one than the gap without.", "The ground state's values with spin–orbit coupling are our DFT code's without it, plus the changes that VASP finds in r²SCAN, since our DFT code can't add it with our PAW files that hold 4f electrons in the core."], "caution": "The crystal's structure or ground state is in some doubt; see the notes after the results.", "structure": {"cell": {"a": 3.886, "c": 9.265}, "sites": [["Tb", "1a", 0, 0, 0], ["Bi", "2h", 0.5, 0.5, 0.2683], ["O", "4i", 0, 0.5, 0.1497], ["Br", "1b", 0, 0, 0.5]], "relaxed_in": "r²SCAN", "starting_structure": "a measured one from the Crystallography Open Database"}, "values": {"host_band_gap_eV": 2.27, "stable_charges": [0, -1], "transition_levels": [{"charges": "0/-1", "above_valence_band_eV": 1.76, "below_conduction_band_eV": 0.52}]}, "ground_state": {"method": "r²SCAN", "program": "our DFT code", "energy_above_hull_meV_per_atom": 0, "magnetic_order_without_4f_moments": "none"}, "notes_on_the_results": {"notes": ["VASP then ran HSE06 on four of the defect's structures and on the perfect cell, with the atoms held. Those are the states that were stable in r²SCAN or might become so, with any other spin that lay lowest in PBEsol but that neither of the two could hold, and the hybrid hasn't tested any other charge. The valence-band top is the perfect cell's highest level, moved by r²SCAN's step from its k-point to the true top, and the gap of 2.3 eV is HSE06's by our DFT code. These values leave out spin–orbit coupling, which narrows the ground state's gap by 0.18 eV. The 4f electrons of Tb are held in the core, so any band edge, level or trapping that they would bring is left out.", "As the Fermi level rises through the gap, the defect's charge goes from 0 to −1. (0/−1) lies 1.76 eV above the valence-band top and 0.52 eV below the conduction-band bottom. No positive state was found to be stable in the gap (though the crossing (+1/0) lies only 0.16 eV inside the valence band).", "Counting from the valence-band top, the study from r²SCAN's energies, in the same gap, has (+1/0) at 0.40 eV; (0/−1) at 2.17 eV.", "At a charge of −1, with four unpaired electrons and 96% of the atoms' spin on one Fe, it has 8 O at 2.34 Å, where Tb had 8 O at 2.39 Å. At a charge of 0, with five unpaired electrons and 87% of the atoms' spin on one Fe, it has 5 O at 2.05 to 2.12 Å, where Tb had 8 O at 2.39 Å (of which 3 O are now 2.59 to 3.14 Å away), and lies 0.5 Å off the site.", "In HSE06 some of the charge is in a band at a charge of −3, so that state is left out.", "Where Fe has a partly filled d or f shell, its levels are less sure, since its structures and spins come from semilocal functionals, and a hybrid too can misplace such a shell. A real Tb ion may take a hole itself, and turn tetravalent, so a state or level that has holes on other atoms may not be real.", "The remaining notes are on the crystal's structure and ground state.", "The ground state's band edges weren't searched for again with spin–orbit coupling, so its gap with that may be too wide."]}, "run_times": {"this_property": ["Our DFT code, r²SCAN single point, 2 runs (8 atoms): 11 s (72 k-points) and 13 s (256 k-points) on 4 vCPUs (Intel Xeon).", "Our DFT code, HSE06 single point with band energies (8 atoms, 72 k-points, bands at 2 k-points): 33 s on 16 vCPUs (Intel Xeon).", "Our DFT code, r²SCAN single point with band energies (8 atoms, 128 k-points, bands at 4 k-points): 14 s on 4 vCPUs (Intel Xeon).", "Our DFT code, r²SCAN DFPT Γ-point phonons, permittivity and Born charges with their ground state (8 atoms, 100 k-points, 400-point k-mesh for the field's response in a reduced basis, 1,176-point k-mesh for the sum of the electric susceptibility): 80 s on 16 vCPUs (AMD EPYC).", "pydefect, finite-size charge corrections, 31 runs: 1 to 3 s each on 4 vCPUs, summing to 61 s.", "Its runs, timed or not, include those on the perfect crystal, and the semilocal search for the defect's structures."]}}